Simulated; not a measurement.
{"formula": "RbCoVF6", "space_group": "C2/c", "property": "electric field gradients and quadrupole couplings", "method": {"name": "r²SCAN+U (U = 2.3 eV on Co and 1 eV on V)", "program": "dft", "known_error": "In our tests on 74 crystals, none a known magnet or with a U, 83 quadrupole couplings lay typically 10% from the measured ones, but small ones can be far off, and in four salts with nearly degenerate d orbitals Fe's Mössbauer splittings were mostly 1.6 to 3 times too large."}, "notes": ["The gradients are for atoms at rest. Vzz is the tensor's principal value of largest size. A coupling is the size of eQVzz/h, for the isotope's tabulated quadrupole moment Q (Stone, IAEA, INDC(NDS)-0833, 2021). A site's number counts its element's sites in the structure's order.", "The gradients are those of the magnetic state, whose order, uneven filling of the orbitals or slight distortion can give a site a gradient or an asymmetry that the structure's symmetry forbids. Where it makes a site's atoms differ, the largest is given. An NQR line leaves out the hyperfine field of that order, which would split it.", "The remaining notes are on the crystal's structure and ground state.", "In our tests on five chlorides and bromides, the gap in r²SCAN with a U was up to 1.5 eV too narrow. We have tested no fluoride, whose gap may be several eV too narrow.", "r²SCAN+U can choose the wrong magnetic order, or give one to a crystal that really has none.", "With a U, an order of the d orbitals can distort a crystal far more than it really does."], "caution": "The crystal's structure or ground state is in some doubt; see the notes after the results.", "structure": {"cell": {"a": 10.358, "b": 10.367, "c": 7.229, "beta": 133.98}, "sites": [["Rb", "4e", 0, 0.3631, 0.25], ["Co", "4a", 0, 0, 0], ["V", "4c", 0.25, 0.25, 0], ["F", "4e", 0, 0.0805, 0.25], ["F", "4e", 0, 0.6845, 0.25], ["F", "8f", 0.2021, 0.1287, 0.1453], ["F", "8f", 0.2039, 0.1244, 0.7668]], "relaxed_in": "r²SCAN+U (U = 2.3 eV on Co and 1 eV on V)", "starting_structure": "a guess, made by putting other elements into a known structure and scaling its cell"}, "values": {"sites": {"Rb": {"Vzz_1e21_V_per_m2": -0.88, "asymmetry": 0.19, "isotope": "87Rb", "quadrupole_coupling_size_MHz": 2.83, "highest_NQR_line_MHz": 1.42}, "Co": {"Vzz_1e21_V_per_m2": 9.41, "asymmetry": 0.48, "isotope": "59Co", "quadrupole_coupling_size_MHz": 95.5, "highest_NQR_line_MHz": 20.0}, "V": {"Vzz_1e21_V_per_m2": -8.09, "asymmetry": 0.32, "Vzz_axis": "at 82° to its shortest bond (to F)", "isotope": "51V", "quadrupole_coupling_size_MHz": 10.2, "highest_NQR_line_MHz": 2.16}, "F1": {"Vzz_1e21_V_per_m2": 6.24, "asymmetry": 0.43}, "F2": {"Vzz_1e21_V_per_m2": 8.11, "asymmetry": 0.46}, "F3": {"Vzz_1e21_V_per_m2": 6.57, "asymmetry": 0.45}, "F4": {"Vzz_1e21_V_per_m2": 6.74, "asymmetry": 0.46}}}, "ground_state": {"method": "r²SCAN+U", "program": "dft", "energy_above_hull_meV_per_atom": 15, "magnetic_order": "ferrimagnetic"}, "notes_on_the_results": {"notes": ["By Löwdin's projections, V's d orbitals hold 3.09 electrons, and dxy + dx²−y² − (dxz + dyz)/2 − dz² is −0.72, with z along the axis of Vzz. These counts move charge from anions to cations, so they compare only between sites with like neighbours, and to about 0.03 electron. A positive imbalance makes Vzz more positive, but uneven p orbitals, which aren't counted, often outweigh it.", "The remaining notes are on the crystal's structure and ground state.", "The crystal's structure is within 0.1 Å of space group Imma.", "The crystal's relaxation began in space group Imma with 18 atoms in the primitive cell, and didn't keep that symmetry.", "The crystal lies 15 meV per atom above another structure of this formula, one built by analogy with a form of RbCuVF₆, in space group Pnma.", "The electrons with a U may settle in several states, and this is the lowest that a search found in this cell."]}, "run_times": {"this_property": ["r²SCAN+U single point with electric field gradients (18 atoms, 144 k-points, spin-polarised): 47 s on 16 vCPUs (Intel Xeon).", "r²SCAN+U single point (18 atoms, 144 k-points, spin-polarised): 25 s on 16 vCPUs (AMD EPYC).", "Together these used 19 vCPU-minutes."]}}